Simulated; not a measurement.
{"material": "amorphous Al₄₇La₂₈Zr₁₉Hf₆ oxynitride with 39% N", "family": "amorphous high-κ oxides", "design": {"base": "Al", "second": "Zr", "second_percent": 19, "third": "Hf", "third_percent": 6, "fourth": "La", "fourth_percent": 28, "nitrogen": 39}, "nominal_atomic_percent": {"Al": 19.92, "Hf": 2.54, "La": 11.87, "N": 22.47, "O": 35.15, "Zr": 8.05}, "method": "One cell of this glass, which learned potentials quenched from the melt and DFT then relaxed. One cell's values scatter about the glass's. Springs kept the hot anions from pairing. So fast a quench leaves more disorder than a real glass has, and the composition may really crystallise or unmix. VASP then calculated the cells in r²SCAN+rVV10 at one k-point, without spin. A cell counts as relaxed if no force is over 0.15 eV/Å. A learned potential proposes how the ions follow a strain or a field, and directions in which it slides are pinned. That can leave one cell's modulus a fifth too high. The moduli are Voigt's averages, an upper bound. Neighbours are counted within 1.32 times the cation's usual distance to its three nearest anions, and their means are over the cations. The mean bond length averages each kind of bond's median. The formation energy is from the elements' crystals and molecules, whose runs had their own cutoff and k-meshes, with no correction. The electrons' responses are plain r²SCAN's. The spectrum is of independent electrons on a finer mesh, with the empty bands raised by HSE06's shift. Tauc's line is fitted where α is 30,000 to 200,000 per cm, and no gap is given where it ends well below the cells' lowest transitions. The index is at 633 nm, from ε∞ in a finite field, with that spectrum's dispersion.", "check_against_measurements": {"summary": "Against measurements on dense films and bulk glasses of oxides and oxynitrides, this method's mean error, and its root-mean-square error in a change, were: density 1% low and 5% (45 cases); Young's modulus 18% low and 21% (29 cases); index 1% high and 3% (34 cases); dielectric constant κ 3% low and 37% (76 cases); Tauc gap 13% low and 23% (31 cases, and 1 with no value). Over amorphous materials of all sorts, they were 1% high and 2% for 50 bond lengths, and 1% high and 13% for 53 coordination numbers. No formation energy or thermal conductivity was compared.", "properties": {"density": {"bar": "met", "least_change_taken_as_resolved": "12%"}, "Young's modulus": {"bar": "missed, with an error in a change of 21% (23% among films), against a bar of 11% and 64% for predicting no change", "least_change_taken_as_resolved": "26%"}, "refractive index": {"bar": "missed, with an error in a change of 4.1% among films, against a bar of 3.5% and 19% for predicting no change", "least_change_taken_as_resolved": "7%"}, "dielectric constant κ": {"bar": "missed, with an error in a change of 37% (45% among films), against a bar of 15% and 90% for predicting no change", "least_change_taken_as_resolved": "57%"}, "Tauc gap": {"bar": "missed, with an error in a change of 23%, against a bar of 9% and 39% for predicting no change", "least_change_taken_as_resolved": "26%"}, "mean bond length": {"bar": "missed, with an error in a change of 2.7% among films, against a bar of 2% and 22% for predicting no change", "least_change_taken_as_resolved": "4%"}, "mean coordination number": {"bar": "missed, with an error in a change of 13% (15% among films), against a bar of 10% and 69% for predicting no change", "least_change_taken_as_resolved": "17%"}}}, "atoms_in_the_cell": {"Al": 20, "Hf": 2, "La": 12, "N": 22, "O": 35, "Zr": 8}, "density_g_per_cm3": 5.078, "youngs_modulus_gpa": 112.504, "mean_coordination": 5.167, "mean_bond_length_angstrom": 2.179, "formation_energy_ev_per_atom": -2.68, "static_dielectric_constant": 18.648, "refractive_index": 2.158, "tauc_gap_ev": 3.635, "bulk_modulus_gpa": 107.732, "shear_modulus_gpa": 42.424, "electronic_dielectric_constant": 4.442, "hse06_gap_between_levels_at_gamma_ev": 3.463, "failures": [], "structure_from_the_learned_potential": {"cubic_cell_side_angstrom": 11.084, "positions_angstrom": {"Al": [[9.282, 7.252, 7.814], [10.271, 9.943, 6.062], [5.85, 1.99, 4.129], [0.172, 6.105, 2.532], [4.809, 6.166, 10.545], [2.057, 10.413, 0.792], [8.325, 8.473, 10.159], [1.981, 7.174, 11.022], [10.01, 2.694, 8.079], [2.643, 4.411, 0.859], [1.05, 6.686, 7.726], [3.384, 8.082, 8.479], [8.217, 10.432, 1.416], [1.078, 1.226, 6.733], [10.583, 8.853, 0.973], [8.239, 0.531, 4.177], [5.622, 2.783, 8.208], [7.73, 3.189, 5.828], [3.558, 10.511, 3.457], [2.039, 9.587, 6.188]], "Hf": [[0.461, 2.011, 0.544], [2.945, 2.678, 3.61]], "La": [[5.199, 9.111, 0.17], [0.475, 4.189, 5.451], [0.362, 9.933, 9.079], [4.167, 5.081, 6.087], [3.134, 1.123, 9.36], [9.072, 6.352, 4.773], [5.195, 1.747, 1.2], [5.71, 4.974, 2.848], [6.11, 8.861, 4.045], [7.786, 0.017, 7.416], [10.347, 5.236, 10.88], [2.655, 7.558, 3.435]], "N": [[7.537, 8.839, 0.711], [1.291, 1.807, 5.025], [6.778, 2.656, 2.599], [1.364, 3.534, 10.711], [9.617, 2.741, 0.708], [8.855, 6.752, 9.557], [3.818, 3.546, 1.964], [4.379, 1.047, 3.458], [10.031, 7.139, 1.561], [2.417, 0.087, 7.336], [1.314, 1.98, 2.344], [1.692, 5.959, 1.402], [3.712, 4.772, 10.456], [7.701, 6.605, 7.014], [1.77, 8.347, 7.592], [5.524, 0.994, 7.97], [1.27, 8.801, 0.39], [3.536, 9.628, 5.102], [1.222, 0.449, 10.601], [7.415, 7.088, 3.445], [3.626, 7.572, 10.236], [7.153, 1.487, 5.34]], "O": [[9.716, 8.904, 7.384], [7.928, 4.334, 4.494], [2.008, 5.299, 7.186], [6.607, 3.842, 7.127], [7.342, 10.712, 2.943], [2.462, 4.434, 4.535], [0.568, 6.738, 4.14], [4.406, 7.113, 7.362], [10.665, 0.277, 7.054], [9.242, 3.936, 9.168], [1.969, 10.433, 2.622], [9.808, 9.321, 10.456], [4.899, 3.4, 4.667], [6.07, 6.28, 9.28], [9.151, 1.368, 8.929], [7.199, 9.149, 8.975], [8.057, 4.912, 1.336], [7.455, 0.597, 0.296], [0.629, 9.785, 5.113], [5.7, 6.606, 0.935], [9.347, 3.161, 6.544], [4.391, 9.206, 2.476], [9.982, 10.316, 1.863], [4.43, 9.52, 8.461], [0.7, 2.663, 7.818], [3.895, 3.283, 8.112], [9.571, 1.55, 3.565], [10.56, 6.298, 7.04], [10.341, 4.68, 3.19], [4.525, 6.585, 4.245], [1.137, 6.26, 9.525], [3.741, 10.987, 0.291], [6.233, 9.482, 6.386], [8.826, 10.302, 5.205], [6.58, 3.288, 9.694]], "Zr": [[4.51, 10.699, 6.829], [6.226, 7.88, 7.701], [8.203, 2.212, 10.476], [2.362, 4.362, 9.099], [8.736, 3.352, 2.566], [7.58, 5.16, 8.651], [7.9, 6.959, 1.532], [0.416, 0.664, 3.554]]}}, "structure_relaxed_by_dft": {"cubic_cell_side_angstrom": 11.081, "positions_angstrom": {"Al": [[9.278, 7.24, 7.801], [10.273, 9.939, 6.066], [5.845, 1.992, 4.129], [0.174, 6.104, 2.537], [4.803, 6.16, 10.532], [2.062, 10.403, 0.803], [8.334, 8.471, 10.148], [1.972, 7.17, 11.017], [10.009, 2.685, 8.096], [2.637, 4.4, 0.852], [1.044, 6.689, 7.72], [3.389, 8.075, 8.465], [8.206, 10.43, 1.421], [1.08, 1.229, 6.736], [10.585, 8.844, 0.989], [8.231, 0.522, 4.179], [5.622, 2.806, 8.193], [7.737, 3.186, 5.831], [3.554, 10.518, 3.455], [2.046, 9.607, 6.196]], "Hf": [[0.457, 1.998, 0.555], [2.947, 2.684, 3.629]], "La": [[5.205, 9.125, 0.119], [0.464, 4.185, 5.458], [0.361, 9.942, 9.077], [4.155, 5.077, 6.087], [3.128, 1.151, 9.367], [9.058, 6.362, 4.76], [5.183, 1.736, 1.212], [5.709, 4.976, 2.833], [6.076, 8.841, 4.048], [7.799, 0.02, 7.417], [10.331, 5.218, 10.902], [2.644, 7.572, 3.434]], "N": [[7.534, 8.835, 0.706], [1.299, 1.81, 5.023], [6.773, 2.653, 2.593], [1.374, 3.503, 10.704], [9.617, 2.744, 0.709], [8.845, 6.746, 9.548], [3.812, 3.544, 1.965], [4.378, 1.051, 3.469], [10.022, 7.135, 1.572], [2.416, 0.093, 7.356], [1.324, 1.971, 2.347], [1.671, 5.946, 1.387], [3.716, 4.759, 10.451], [7.696, 6.605, 6.998], [1.771, 8.352, 7.587], [5.531, 1.006, 7.965], [1.273, 8.792, 0.413], [3.548, 9.646, 5.108], [1.233, 0.443, 10.605], [7.404, 7.077, 3.434], [3.618, 7.565, 10.226], [7.15, 1.488, 5.334]], "O": [[9.71, 8.896, 7.38], [7.954, 4.318, 4.488], [2.0, 5.303, 7.18], [6.615, 3.854, 7.111], [7.335, 10.7, 2.949], [2.447, 4.44, 4.544], [0.569, 6.751, 4.137], [4.404, 7.112, 7.339], [10.67, 0.271, 7.062], [9.237, 3.924, 9.173], [1.966, 10.426, 2.631], [9.821, 9.301, 10.461], [4.889, 3.395, 4.663], [6.06, 6.3, 9.269], [9.159, 1.351, 8.951], [7.211, 9.155, 8.97], [8.071, 4.897, 1.318], [7.452, 0.59, 0.297], [0.639, 9.815, 5.113], [5.696, 6.588, 0.927], [9.348, 3.135, 6.553], [4.39, 9.221, 2.46], [9.973, 10.313, 1.863], [4.453, 9.499, 8.469], [0.699, 2.659, 7.822], [3.901, 3.314, 8.086], [9.558, 1.545, 3.564], [10.557, 6.293, 7.032], [10.352, 4.674, 3.186], [4.52, 6.59, 4.224], [1.132, 6.257, 9.519], [3.743, 10.969, 0.298], [6.234, 9.495, 6.38], [8.832, 10.301, 5.207], [6.569, 3.307, 9.681]], "Zr": [[4.521, 10.702, 6.835], [6.227, 7.886, 7.695], [8.191, 2.22, 10.48], [2.354, 4.377, 9.096], [8.739, 3.341, 2.58], [7.573, 5.164, 8.656], [7.89, 6.956, 1.521], [0.411, 0.658, 3.563]]}}, "run_times": ["melt and quench on the learned potential PET-MAD-S 1.6 (with VASP's single points, to correct its pressure), 6 runs (97 to 99 atoms): 6,100 to 9,700 s each on 4 vCPUs (AMD EPYC).", "r²SCAN+rVV10 relaxation in VASP, 6 runs (97 to 99 atoms): 439 to 1,741 s each on 16 vCPUs (AMD EPYC, Intel Xeon).", "r²SCAN response to a field in VASP, 4 runs (97 to 99 atoms): 1,898 to 3,026 s each on 16 vCPUs (AMD EPYC, Intel Xeon).", "r²SCAN+rVV10 force constants in VASP, 4 runs (97 to 99 atoms): 547 to 965 s each on 16 vCPUs (AMD EPYC, Intel Xeon).", "r²SCAN+rVV10 elastic constants in VASP, 6 runs (97 to 99 atoms): 1,087 to 2,266 s each on 16 vCPUs (AMD EPYC, Intel Xeon).", "HSE06 levels in VASP, 4 runs (97 to 99 atoms): 267 to 343 s each on 16 vCPUs (AMD EPYC, Intel Xeon).", "r²SCAN optical spectrum in VASP, 4 runs (97 to 99 atoms): 847 to 1,035 s each on 16 vCPUs (AMD EPYC, Intel Xeon)."]}